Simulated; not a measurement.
{"formula": "TaS4", "space_group": "C2/c", "property": "refractive index and optical absorption", "method": {"name": "r²SCAN+rVV10 by independent particles, moved to HSE06's gap, without excitons, local fields, phonons or spin–orbit coupling", "program": "dft", "known_error": "In our tests on 54 crystals with direct gaps over 1.2 eV, it missed the refractive index measured below the gap by 3% on average, while Abbe numbers were about a quarter too high, and absorption near the edge was often only half the measured."}, "notes": ["Local fields would lower the index and the absorption most for light polarised perpendicular to its chains.", "The onsets share the error of HSE06's gap. In our tests on 150 semiconductors to which it gave 1 to 4 eV, HSE06 missed the measured gap by 0.3 eV on average, and was up to about 1 eV too narrow in ionic ones.", "Coordinates of k are in the reciprocal axes of the conventional cell."], "caution": "The crystal's structure or ground state is in some doubt; see the notes after the results.", "structure": {"cell": {"a": 13.275, "b": 10.452, "c": 7.011, "beta": 113.38}, "sites": [["Ta", "8f", 0.1327, 0.2486, 0.3824], ["S", "8f", 0.0094, 0.3474, 0.0191], ["S", "8f", 0.0291, 0.1504, 0.037], ["S", "8f", 0.228, 0.1907, 0.7578], ["S", "8f", 0.2476, 0.0594, 0.5538]], "relaxed_in": "r²SCAN+rVV10", "starting_structure": "a guess, made by putting other elements into another crystal's structure, and relaxing or resizing it with learned potentials"}, "values": {"refractive_index_at_long_wavelengths": 2.74, "electronic_permittivity": 7.6, "refractive_index_at_589_nm": 3.29, "refractive_index_at_589_nm_by_polarisation": {"along b": 2.79, "at 4° from c": 2.84, "nearly perpendicular to the bc plane": 4.23}, "birefringence_at_long_wavelengths": 0.574, "birefringence_at_589_nm": 1.449, "abbe_number": null, "onset_of_direct_absorption_at_1_per_μm_eV": 1.75, "onset_above_band_gap_eV": 0.45, "onset_of_direct_absorption_at_10_per_μm_eV": 1.97, "direct_absorption_at_589_nm_per_μm": 19, "efficiency_of_an_ideal_solar_cell_0.5_μm_thick_by_direct_absorption_percent": 21.2}, "ground_state": {"method": "r²SCAN+rVV10", "program": "dft", "energy_above_hull_meV_per_atom": 67, "magnetic_order": "none"}, "notes_on_the_results": {"notes": ["Every transition is moved up by 0.65 eV, which makes the least direct gap 1.40 eV, as in HSE06. The band gap in HSE06 is 1.29 eV, and without phonons nothing is absorbed between the two.", "The transition across r²SCAN+rVV10's least direct gap, at the zone-boundary point k = (1, 0, 0), is forbidden or nearly so: its Kane energy 2|p|²/m is under 0.01 eV. The first transition at that point whose mean Kane energy is 1 eV or more lies 0.57 eV higher.", "Direct absorption that is under 1 per μm, but can still matter in a thick piece, begins at the least direct gap of 1.40 eV.", "Some polarisation reaches 1 per μm at 1.56 eV, and at 1.87 eV all of them do, a spread of 0.31 eV. The first polarisation lies nearly perpendicular to the ab plane and the last along b, 90° apart.", "Up to 8 eV, the mean ε₂, smoothed, has peaks of 6.4 at 2.2 eV and 10 at 6.8 eV.", "Light of 589 nm lies above the direct gap, so the index there is the real part of a complex one, which we haven't tested and which can change fast with the wavelength. The mean index doesn't rise from 656 nm to 486, where it is 3.47 and 2.61, so it has no Abbe number.", "The mean indices, the absorption, its onsets and the efficiency are from n and k averaged over the three principal polarisations, whose permittivities are the eigenvalues of the complex tensor. The electronic permittivity is the mean of those eigenvalues in the static limit, and so needn't be the mean index squared. At 589 nm the three polarisations have indices of 2.79, 2.85 and 4.24, and coefficients 4πk/λ of 5.8, 8.9 and 44 per μm. The onsets that are given for single polarisations are for linear ones, which needn't be these. Where the polarisations differ much, a real film or powder can be far from their mean, depending on its grains' size and orientation.", "Sunlight (AM1.5G) offers 36.0 mA/cm² above the band gap of 1.29 eV, of which a film 500 nm thick on a mirror, with no reflection at its front, absorbs 23.4 by direct transitions. With only the radiative loss of a perfect absorber with that gap, a film's efficiency would be 21.2%.", "The remaining notes are on the crystal's structure and ground state.", "Learned potentials relaxed some other structures of this formula and put them higher, and DFT didn't calculate them, so one may still be lower.", "At its size, the gap in r²SCAN+rVV10 is typically 20 to 40% too narrow, by our tests, and can be under half the real one."]}, "run_times": {"this_property": ["HSE06 single point with band energies (20 atoms, 36 k-points, bands at 5 k-points): 28 s on 32 vCPUs (AMD EPYC).", "r²SCAN+rVV10 single point with independent-particle optics, 2 runs (20 atoms, 75 k-points): 19 s (1 k-point for the optics, 49 empty bands) and 6.0 min (104 empty bands) on 16 vCPUs (AMD EPYC).", "Together these used 1.9 vCPU-hours."]}}